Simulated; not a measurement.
{"formula": "TlSbP2S6", "space_group": "P2_1", "property": "point defect", "of": {"defect": "O on S's site", "site": ["S", "2a", 0.3309, 0.4247, 0.0003]}, "method": {"name": "HSE06 supercell at one k-point, with the atoms held where r²SCAN+rVV10 left them after a search in PBEsol, and corrected for its size", "program": "VASP 6.6.1, with our DFT code for the band gap and the permittivities, and pydefect 0.10.1 for the correction", "known_error": "This sort of defect wasn't checked systematically, but donors' levels deeper than 0.1 eV were 0.3 eV from measured ones on average, and anion vacancies' 0.5 eV; it binds localised holes less deeply than our study in r²SCAN, by up to 2 eV in the widest gaps."}, "notes": ["An electron that might trap itself beside it wasn't sought. Only the nearest neighbours are listed, so longer bonds may be left out.", "In such a compound of Tl, HSE06's gap may be too wide as well as too narrow, and the levels' depths err with it.", "The remaining notes are on the crystal's structure and ground state.", "The gap in r²SCAN+rVV10 is typically 20 to 30% too narrow, by our tests."], "caution": "Some of these results are doubtful; see the notes after them.", "structure": {"cell": {"a": 6.592, "b": 7.667, "c": 9.597, "beta": 91.13}, "sites": [["Tl", "2a", 0.1898, 0, 0.006], ["Sb", "2a", 0.3159, 0.7119, 0.4834], ["P", "2a", 0.1939, 0.2917, 0.3259], ["P", "2a", 0.3002, 0.5106, 0.1916], ["S", "2a", 0.0707, 0.7062, 0.7529], ["S", "2a", 0.0897, 0.6964, 0.2291], ["S", "2a", 0.1683, 0.4069, 0.5206], ["S", "2a", 0.3309, 0.4247, 0.0003], ["S", "2a", 0.4123, 0.1014, 0.3245], ["S", "2a", 0.441, 0.0863, 0.6991]], "relaxed_in": "r²SCAN+rVV10", "starting_structure": "a calculated one from the Materials Project"}, "values": {"host_band_gap_eV": 2.63, "stable_charges": null, "transition_levels": [{"charges": "0/-2", "above_valence_band_eV": null, "below_conduction_band_eV": null}, {"charges": "-2/-3", "above_valence_band_eV": null, "below_conduction_band_eV": null}]}, "ground_state": {"method": "r²SCAN+rVV10", "program": "our DFT code", "energy_above_hull_meV_per_atom": 0, "magnetic_order": "none"}, "notes_on_the_results": {"notes": ["Charges from +2 to −4 were calculated, in a supercell of 60 atoms whose images lie 10.1 Å apart. There, at one mean-value k-point, away from Γ, VASP relaxed 29 defect structures with PBEsol, and then, with r²SCAN+rVV10, the best at each charge that the defect held. A relaxation stops, often at its first step in the second functional, once it is predicted to gain under 4 meV more in the first or 8 meV in the second, and that gain is counted. One that runs out of steps may have up to 50 meV left. The size correction (after Kumagai and Oba) uses a static permittivity of 13 to 24 by axis. Of three sites it is on the one that is lowest at a charge of 0, by 0.06 and 0.08 eV in PBEsol. Its other charges were started only there, and on another site its levels may differ. Of the six sites that S has, only three were calculated.", "VASP then ran HSE06 on six of the defect's structures and on the perfect cell, with the atoms held. Those are the states that were stable in r²SCAN or might become so, and the hybrid hasn't tested any other charge. The valence-band top is the perfect cell's highest level, moved by r²SCAN's step from its k-point to the true top, and the gap of 2.6 eV is HSE06's by our DFT code. These values leave out spin–orbit coupling, which narrows the ground state's gap by 0.06 eV.", "The study in r²SCAN has these doubts. At a charge of −2, but for the move of the conduction-band bottom to HSE06's, electrons are bound hardly more deeply than in the perfect crystal, if at all, and may lie on the host. So that charge isn't counted. Whether a charge more negative than 0 is stable isn't known, since that turns on an energy that this method can't give. The hybrid ran only on its structures, so a level beside a charge of −2 isn't settled here either.", "As the Fermi level rises through the gap, the defect's charge seems to go from 0 to −2, then −3. (0/−2) isn't settled, and came out 2.26 eV above the valence-band top and 0.37 eV below the conduction-band bottom. It takes more than one electron at once, but there the charge −1 lies 0.06 eV higher, so near that a negative U isn't shown. (−2/−3) isn't settled, and came out 2.29 eV above the valence-band top and 0.35 eV below the conduction-band bottom. No positive state was found to be stable in the gap (though +1 misses by under 0.01 eV).", "Counting from the valence-band top, the study from r²SCAN+rVV10's energies, in the same gap, has (+1/0) at 0.13 eV; (0/−2) at 2.14 eV; (−2/−3) at 2.22 eV. That study's energy at a charge of +1 isn't plain r²SCAN's, whose self-interaction tends to spread a carrier. The trapped hole's energy is taken from its orbital, as calculated in the same structure without that carrier. Not all of that study's levels are settled.", "At a charge of 0, it has 1 P at 1.50 Å, where S had 1 P at 1.96 Å, and lies 0.5 Å off the site. At a charge of −2, it has 1 P at 1.53 Å, where S had 1 P at 1.96 Å, and lies 1.1 Å off the site, and one P atom has moved 0.9 Å towards the defect's site. At a charge of −3, with one unpaired electron and 69% of the atoms' spin on one Sb, it has 1 P at 1.53 Å, where S had 1 P at 1.96 Å, and lies 1.1 Å off the site, and one P atom has moved 0.8 Å towards the defect's site.", "At a charge of −4 at least one starting structure didn't settle, or rearranged the whole cell, and is left out."]}, "run_times": {"this_property": ["Our DFT code, r²SCAN single point (20 atoms, 24 k-points): 18 s on 4 vCPUs (AMD EPYC).", "Our DFT code, r²SCAN single point (20 atoms, 80 k-points): 13 s on 16 vCPUs (AMD EPYC).", "Our DFT code, r²SCAN single point with band energies, 3 runs (20 atoms, 24 k-points): from 12 s (bands at 20 k-points) to 23 s (bands at 74 k-points) on 16 vCPUs (AMD EPYC), summing to 51 s.", "Our DFT code, HSE06 single point with band energies (20 atoms, 24 k-points, bands at 3 k-points): 1.8 min on 32 vCPUs (Intel Xeon).", "Our DFT code, r²SCAN single point with band energies (20 atoms, 36 k-points, bands at 4 k-points): 36 s on 4 vCPUs (Intel Xeon).", "Our DFT code, r²SCAN DFPT Γ-point phonons, permittivity and Born charges with their ground state (20 atoms, 36 k-points, further k-points of its own for the field's response): 67 s on 16 vCPUs (AMD EPYC).", "pydefect, finite-size charge corrections, 49 runs: 1 to 5 s each on 4 vCPUs (AMD EPYC), summing to 2.0 min.", "Its runs, timed or not, include those on the perfect crystal, and the semilocal search for the defect's structures."]}}